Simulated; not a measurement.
{"formula": "NiCo3(PO4)4", "space_group": "Pm", "property": "altermagnetism and spin splitting", "method": {"name": "r²SCAN+U (U = 2.4 eV on Ni and 2.3 eV on Co)", "program": "dft", "known_error": "Its classing of a given order agreed with a second analysis for all 137 antiferromagnets in our tests, so it is as sure as the calculated order and structure."}, "notes": ["These values belong to the calculated collinear order, which may well not be the real one, and another order would have others.", "The remaining notes are on the crystal's structure and ground state.", "In our tests on oxides, the gap in r²SCAN with a U missed measured ones by 0.5 eV on average, and was about as often too wide as too narrow.", "r²SCAN+U can choose the wrong magnetic order, or give one to a crystal that really has none."], "structure": {"cell": {"a": 4.763, "b": 5.758, "c": 9.566, "beta": 89.92}, "sites": [["Ni", "1a", 0.018, 0, 0.0015], ["Co", "1a", 0.3899, 0, 0.5092], ["Co", "1b", 0.5039, 0.5, 0.0496], ["Co", "1b", 0.8878, 0.5, 0.5473], ["P", "1a", 0.5614, 0, 0.1821], ["P", "1a", 0.8268, 0, 0.6899], ["P", "1b", 0.0563, 0.5, 0.8684], ["P", "1b", 0.3253, 0.5, 0.3691], ["O", "1a", 0.1415, 0, 0.6601], ["O", "1a", 0.2413, 0, 0.161], ["O", "1a", 0.5954, 0, 0.3418], ["O", "1a", 0.7753, 0, 0.8473], ["O", "1b", 0.1037, 0.5, 0.7106], ["O", "1b", 0.2837, 0.5, 0.2111], ["O", "1b", 0.64, 0.5, 0.3986], ["O", "1b", 0.7421, 0.5, 0.8961], ["O", "2c", 0.1734, 0.291, 0.4388], ["O", "2c", 0.2096, 0.2905, 0.9381], ["O", "2c", 0.7134, 0.2094, 0.1147], ["O", "2c", 0.6743, 0.2083, 0.6187]], "relaxed_in": "r²SCAN+U (U = 2.4 eV on Ni and 2.3 eV on Co)", "starting_structure": "a calculated one from the Alexandria database"}, "values": {"is_altermagnet": false, "largest_spin_moment_within_a_sphere_μB": 3.0}, "ground_state": {"method": "r²SCAN+U", "program": "dft", "energy_above_hull_meV_per_atom": 82, "magnetic_order": "antiferromagnetic", "kind_of_order_is_decided_in_this_method": false}, "notes_on_the_results": {"notes": ["In the calculated order, spins are opposed in all of the Co2–Ni pairs at 3.72 Å and in all of the Co1–Co3 pairs at 3.75 Å. An element's sites are numbered as they come in the structure. The real crystal's pattern can be another.", "It isn't an altermagnet, since a translation takes one spin's atoms to the other's, which makes the two spins' bands the same at every k-point. None of the orders that were searched is one."]}}